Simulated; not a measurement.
{"formula": "V2RuPt8", "space_group": "C2/m", "property": "plasma frequency and Fermi velocity", "method": {"name": "r²SCAN", "program": "The DFT code and BoltzTraP2 26.3.1", "known_error": "In our tests on 28 metals, its plasma frequencies missed the measured ones by 13% in the median and were mostly too high, most of all in the magnets Fe and FeSn, at 1.7 and 2.6 times the measured."}, "notes": ["BoltzTraP2 interpolated the bands from 16682 irreducible k-points. The sums over the Fermi surface are at 300 K, without spin–orbit coupling. The plasma frequency is Drude's, unscreened. All electrons are taken to have one mean free path λ, which isn't calculated. Correlations that make electrons heavier are left out.", "These are the figures of the magnetic order that is given, and can change much with that order.", "The remaining notes are on the crystal's structure and ground state.", "The magnetic orders were compared without spin–orbit coupling, which is strong on Ru, and can change which is lowest.", "r²SCAN can give a metal moments that are too large, or that the real one lacks, and can choose the wrong order."], "structure": {"cell": {"a": 14.048, "b": 3.888, "c": 6.202, "beta": 106.07}, "sites": [["V", "4i", 0.2772, 0, 0.356], ["Ru", "2a", 0, 0, 0], ["Pt", "4i", 0.0983, 0, 0.4531], ["Pt", "4i", 0.1815, 0, 0.9136], ["Pt", "4i", 0.357, 0, 0.7993], ["Pt", "4i", 0.4526, 0, 0.2681]], "relaxed_in": "r²SCAN", "starting_structure": "a calculated one from the Alexandria database"}, "values": {"plasma_frequency_eV": 3.3, "rms_fermi_velocity_1e5_m_per_s": 2.67, "resistivity_times_mean_free_path_1e-16_ohm_m2": 13.5, "lowest_plasma_frequency_eV": 2.68, "highest_plasma_frequency_eV": 3.78, "resistivity_times_mean_free_path_along_best_axis_1e-16_ohm_m2": 10.6, "resistivity_times_mean_free_path_along_worst_axis_1e-16_ohm_m2": 19.1, "spin_polarisation_of_current_percent": 8}, "ground_state": {"method": "r²SCAN", "program": "dft", "energy_above_hull_meV_per_atom": 65, "magnetic_order": "ferrimagnetic"}, "notes_on_the_results": {"notes": ["The plasma frequency is 3.78 eV along b, 3.34 at 10° from the normal to the ab plane and 2.68 at 10° from a, with a root mean square of 3.30.", "The resistivity times λ is 10.6 × 10⁻¹⁶ Ω m² along b, 13.4 at 16° from the normal to the ab plane and 19.1 at 16° from a, with a harmonic mean of 13.5.", "The mean plasma frequency is 2.42 eV for the majority spin and 2.24 eV for the minority spin, which add in squares. In these sums the two spins have 0.61 and 0.26 states per eV and atom, with root-mean-square velocities of 2.34 and 3.29 × 10⁵ m/s. With one relaxation time, the current's spin polarisation is 8%, in favour of the majority spin."]}, "run_times": {"this_property": ["r²SCAN single point with band energies, 63 runs (11 atoms, 600 k-points, spin-polarised): from 25 s (bands at 128 k-points) to 2.4 min (bands at 505 k-points) on 16 vCPUs, summing to 83 min.", "BoltzTraP2, band interpolation and Boltzmann transport, 4 runs (11 atoms): from 6 s (15 bands, 128 irreducible k-points) to 48 s (16 bands, 2,740 irreducible k-points) on 4 vCPUs (AMD EPYC), summing to 71 s.", "BoltzTraP2, band interpolation and Boltzmann transport, 2 runs (11 atoms, 16 bands): 2.5 min (7,352 irreducible k-points) and 17 min (16,682 irreducible k-points) on 32 vCPUs (Intel Xeon).", "Together these used 32 vCPU-hours."]}}